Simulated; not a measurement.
{"formula": "Sr8InSn2", "space_group": "C2/m", "property": "orbital make-up of the electronic states", "method": {"name": "r²SCAN, with Löwdin's projections of the states", "program": "our DFT code", "known_error": "In our tests on 61 crystals, our DFT code and VASP agreed within 0.05 eV on a centre and 1 point on a share nine times in ten, but another choice of orbitals often changes a share by 10 to 60% of itself, and typically moves a centre by 0.1 eV, or by 0.3 for an early metal's d and 0.7 for a metal's p."}, "notes": ["Our DFT code projects the states on free atoms' orbitals, made orthogonal by Löwdin's method, and our own script averages over energy, so counts and shares are approximate.", "The values leave out spin–orbit coupling."], "caution": "The crystal's structure or ground state is in some doubt; see the notes after the results.", "structure": {"cell": {"a": 21.107, "b": 5.64, "c": 7.897, "beta": 104.12}, "sites": [["Sr", "4i", 0.0926, 0, 0.4447], ["Sr", "4i", 0.1626, 0, 0.9616], ["Sr", "4i", 0.2905, 0, 0.6882], ["Sr", "4i", 0.4646, 0, 0.2075], ["In", "2a", 0, 0, 0], ["Sn", "4i", 0.3078, 0, 0.2771]], "relaxed_in": "r²SCAN", "starting_structure": "a calculated one from the Alexandria database"}, "values": {"filled_shells": null, "shares_at_the_fermi_level_percent": null}, "ground_state": {"method": "r²SCAN", "program": "our DFT code", "energy_above_hull_meV_per_atom": 60, "magnetic_order": "ferromagnetic", "kind_of_order_is_decided_in_this_method": false}, "notes_on_the_results": {"notes": ["A run for this analysis departs from the ground state's: a moment differs by 0.66 μB. So one of the two isn't converged, or they are in different states. For that reason its figures, which follow, don't count as the crystal's values. Filled states per atom, of the shells that this analysis covers, with their centre, and in brackets their mean energies around the 10% and the 90% mark: In 5s, 1.7 electrons at −5.25 eV (−5.50 to −3.16); In 5p, 3.6 electrons at −1.08 eV (−2.17 to −0.32); Sn 5s, 1.7 electrons at −7.14 eV (−7.36 to −5.82); Sn 5p, 4.4 electrons at −1.72 eV (−2.66 to −0.97). Energies are from the Fermi level, and states are counted down to −17 eV. A shell may have gaps between its marks, and a little weight in a distant band can pull either one far out.", "A run for this analysis departs from the ground state's: a moment differs by 0.66 μB. So one of the two isn't converged, or they are in different states. For that reason its figures, which follow, don't count as the crystal's values. States at the Fermi level, per eV and per atom of each element: Sr 4d 0.355, In 5s 0.008, In 5p 0.250, Sn 5s 0.011 and Sn 5p 0.105. So the states there are 70% Sr 4d, 6% In 5p, 1% Sn 5s, 5% Sn 5p and 18% in other orbitals. The d shell of Sr is wide enough to take in part of its neighbours' states, so its share can be too high. All the states, of both spins, per eV and atom: 0.369 at the Fermi level. Below it they average 0.738 over 0.3 eV and 0.675 over 1.5 eV, and above it 0.771 and 0.992. Averaged over about 0.1 eV, the curve that gives those means has 0.871 at its own Fermi level, so the figures at the Fermi level depend much on how the states are smeared and sampled. Within 1.5 eV of the Fermi level, and averaged over about 0.1 eV, that density is highest (1.31) at +1.30 eV. It is lowest (0.18) at −0.60 eV.", "The remaining notes are on the crystal's structure and ground state.", "The magnetic order is undecided, since the lowest states are too close to rank with confidence. DFT often gives a metal weak moments that the real one lacks, so this one's may not be real."]}, "run_times": {"this_property": ["Our DFT code, r²SCAN single point with density of states, 8 runs (11 atoms, 1,296-point k-mesh for the density of states, spin-polarised): from 5.0 min to 9.6 min (both of those: 245 k-points) on 16 vCPUs, summing to 52 min.", "Of these, the runs added for the analysis of the shells (methods run: r²SCAN) used 7.3 vCPU-hours.", "Of these, the runs added for the analysis of the Fermi level (methods run: r²SCAN) used 6.4 vCPU-hours.", "A calculation may also rest on runs that weren't added for it."]}}